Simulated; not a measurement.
{"series": "F going under tetragonal WSi₂(112)", "what_changes": "the coverage", "about": "These values are gathered from the members' own records, and the series may have further members that aren't given here. A pair of members is compared in the methods that have both. The methods disagree on it if two put it in opposite orders, each by more than any stated margin, and it's otherwise too close to tell if one is within that margin. Signs are counted likewise. A percentage is null where the mean size is within the margin. Agreement between methods doesn't show that they're right.", "quantities": [{"quantity": "the shallow state's energy over that on the face, in eV", "methods_and_checks": ["Plane-wave PAW DFT in VASP 6.6.1, with its usual datasets at 450 eV. rev-vdW-DF2 made the structures, from the proposals of the learned potential PET-MAD. RPBE, BEEF-vdW and r²SCAN+rVV10 are single points on those, with all lengths scaled to each one's own lattice. The face is an ideal one, in a small cell with no other defect, and energies are electronic unless they say otherwise. The shallow zone is the first 2 to 3 Å under the face, and the deep one the next as many. The values are for one atom going under, while any others stay on the face. Our check against measurements, mostly quoted ones, had only lone atoms in pure metals, with no halogen and only two on a lattice site. It added the interstitials' zero-point energies. For the deepest H's energy against the enthalpy of solution in the bulk, in 14 cases (H), rev-vdW-DF2 was off by a mean 0.11 eV (24% of their mean size), and by 21% in the changes between them, which met our mark. The first figure is 42% in RPBE, 52% in BEEF-vdW and 23% in r²SCAN+rVV10. For the face's state against the deepest, beside the enthalpy of segregation, in 15 cases (C, S, Si and H), rev-vdW-DF2 was off by a mean 0.29 eV (23% of their mean size), and by 56% in the changes between them, which missed our mark. The first figure is 25% in RPBE, 25% in BEEF-vdW and 30% in r²SCAN+rVV10. Those on a lattice site were off by 0.70 eV (50%) and 0.75 eV (79%), against measurements that we had marked beforehand as weak. For the barriers against measured ones, most of which are of diffusion in the bulk and were set beside the inner hop's, in 15 cases (C, H, N and O), rev-vdW-DF2 was off by a mean 0.24 eV (18% of their mean size), and by 34% in the changes between them, which missed our mark. The first figure is 17% in RPBE, 19% in BEEF-vdW and 19% in r²SCAN+rVV10."], "members": [{"member": "1.2 on each nm²", "note": "The deep state isn't the lowest that was found. A structure with one of the film's atoms moved by over 1.5 Å lies 0.92 eV lower, in rev-vdW-DF2 on the structures' mesh, and such structures weren't sought for themselves.", "rev-vdW-DF2": 4.06, "RPBE": 4.46, "BEEF-vdW": 4.36, "r²SCAN+rVV10": 4.37}, {"member": "4.8 on each nm²", "note": "The shallow state has one of the film's atoms 1.2 Å off its site, so its energy includes that rearrangement. The deep state isn't the lowest that was found. A structure with one of the film's atoms moved by over 1.5 Å lies 0.68 eV lower, in rev-vdW-DF2 on the structures' mesh, and such structures weren't sought for themselves.", "rev-vdW-DF2": 3.93, "RPBE": 4.35, "BEEF-vdW": 4.21, "r²SCAN+rVV10": 4.13}], "agreement": {"margin": 0.05, "all methods": {"on_each_member's_sign": {"agree": 2, "disagree": 0}, "on_each_pair's_order": {"agree": 1, "disagree": 0}}, "RPBE against rev-vdW-DF2": {"on_each_member's_sign": {"agree": 2, "disagree": 0}, "on_each_pair's_order": {"agree": 1, "disagree": 0}, "mean_difference": 0.41, "mean_absolute_difference_as_percent_of_the_mean_size": 10.3, "mean_absolute_difference_in_changes_between_members_as_percent_of_their_mean_size": 15.4}, "BEEF-vdW against rev-vdW-DF2": {"on_each_member's_sign": {"agree": 2, "disagree": 0}, "on_each_pair's_order": {"agree": 1, "disagree": 0}, "mean_difference": 0.29, "mean_absolute_difference_as_percent_of_the_mean_size": 7.3, "mean_absolute_difference_in_changes_between_members_as_percent_of_their_mean_size": 15.4}, "r²SCAN+rVV10 against rev-vdW-DF2": {"on_each_member's_sign": {"agree": 2, "disagree": 0}, "on_each_pair's_order": {"agree": 1, "disagree": 0}, "mean_difference": 0.255, "mean_absolute_difference_as_percent_of_the_mean_size": 6.4, "mean_absolute_difference_in_changes_between_members_as_percent_of_their_mean_size": 84.6}}}, {"quantity": "the deep state's energy over that on the face, in eV", "methods_and_checks": ["Plane-wave PAW DFT in VASP 6.6.1, with its usual datasets at 450 eV. rev-vdW-DF2 made the structures, from the proposals of the learned potential PET-MAD. RPBE, BEEF-vdW and r²SCAN+rVV10 are single points on those, with all lengths scaled to each one's own lattice. The face is an ideal one, in a small cell with no other defect, and energies are electronic unless they say otherwise. The shallow zone is the first 2 to 3 Å under the face, and the deep one the next as many. The values are for one atom going under, while any others stay on the face. Our check against measurements, mostly quoted ones, had only lone atoms in pure metals, with no halogen and only two on a lattice site. It added the interstitials' zero-point energies. For the deepest H's energy against the enthalpy of solution in the bulk, in 14 cases (H), rev-vdW-DF2 was off by a mean 0.11 eV (24% of their mean size), and by 21% in the changes between them, which met our mark. The first figure is 42% in RPBE, 52% in BEEF-vdW and 23% in r²SCAN+rVV10. For the face's state against the deepest, beside the enthalpy of segregation, in 15 cases (C, S, Si and H), rev-vdW-DF2 was off by a mean 0.29 eV (23% of their mean size), and by 56% in the changes between them, which missed our mark. The first figure is 25% in RPBE, 25% in BEEF-vdW and 30% in r²SCAN+rVV10. Those on a lattice site were off by 0.70 eV (50%) and 0.75 eV (79%), against measurements that we had marked beforehand as weak. For the barriers against measured ones, most of which are of diffusion in the bulk and were set beside the inner hop's, in 15 cases (C, H, N and O), rev-vdW-DF2 was off by a mean 0.24 eV (18% of their mean size), and by 34% in the changes between them, which missed our mark. The first figure is 17% in RPBE, 19% in BEEF-vdW and 19% in r²SCAN+rVV10."], "members": [{"member": "1.2 on each nm²", "note": "The deep state isn't the lowest that was found. A structure with one of the film's atoms moved by over 1.5 Å lies 0.92 eV lower, in rev-vdW-DF2 on the structures' mesh, and such structures weren't sought for themselves.", "rev-vdW-DF2": 6.17, "RPBE": 6.59, "BEEF-vdW": 6.53, "r²SCAN+rVV10": 6.68}, {"member": "4.8 on each nm²", "note": "The shallow state has one of the film's atoms 1.2 Å off its site, so its energy includes that rearrangement. The deep state isn't the lowest that was found. A structure with one of the film's atoms moved by over 1.5 Å lies 0.68 eV lower, in rev-vdW-DF2 on the structures' mesh, and such structures weren't sought for themselves.", "rev-vdW-DF2": 5.86, "RPBE": 6.29, "BEEF-vdW": 6.21, "r²SCAN+rVV10": 6.24}], "agreement": {"margin": 0.05, "all methods": {"on_each_member's_sign": {"agree": 2, "disagree": 0}, "on_each_pair's_order": {"agree": 1, "disagree": 0}}, "RPBE against rev-vdW-DF2": {"on_each_member's_sign": {"agree": 2, "disagree": 0}, "on_each_pair's_order": {"agree": 1, "disagree": 0}, "mean_difference": 0.425, "mean_absolute_difference_as_percent_of_the_mean_size": 7.1, "mean_absolute_difference_in_changes_between_members_as_percent_of_their_mean_size": 3.2}, "BEEF-vdW against rev-vdW-DF2": {"on_each_member's_sign": {"agree": 2, "disagree": 0}, "on_each_pair's_order": {"agree": 1, "disagree": 0}, "mean_difference": 0.355, "mean_absolute_difference_as_percent_of_the_mean_size": 5.9, "mean_absolute_difference_in_changes_between_members_as_percent_of_their_mean_size": 3.2}, "r²SCAN+rVV10 against rev-vdW-DF2": {"on_each_member's_sign": {"agree": 2, "disagree": 0}, "on_each_pair's_order": {"agree": 1, "disagree": 0}, "mean_difference": 0.445, "mean_absolute_difference_as_percent_of_the_mean_size": 7.4, "mean_absolute_difference_in_changes_between_members_as_percent_of_their_mean_size": 41.9}}}, {"quantity": "the barrier from the face to the shallow state, in eV", "methods_and_checks": ["Plane-wave PAW DFT in VASP 6.6.1, with its usual datasets at 450 eV. rev-vdW-DF2 made the structures, from the proposals of the learned potential PET-MAD. RPBE, BEEF-vdW and r²SCAN+rVV10 are single points on those, with all lengths scaled to each one's own lattice. The face is an ideal one, in a small cell with no other defect, and energies are electronic unless they say otherwise. The shallow zone is the first 2 to 3 Å under the face, and the deep one the next as many. The values are for one atom going under, while any others stay on the face. Our check against measurements, mostly quoted ones, had only lone atoms in pure metals, with no halogen and only two on a lattice site. It added the interstitials' zero-point energies. For the deepest H's energy against the enthalpy of solution in the bulk, in 14 cases (H), rev-vdW-DF2 was off by a mean 0.11 eV (24% of their mean size), and by 21% in the changes between them, which met our mark. The first figure is 42% in RPBE, 52% in BEEF-vdW and 23% in r²SCAN+rVV10. For the face's state against the deepest, beside the enthalpy of segregation, in 15 cases (C, S, Si and H), rev-vdW-DF2 was off by a mean 0.29 eV (23% of their mean size), and by 56% in the changes between them, which missed our mark. The first figure is 25% in RPBE, 25% in BEEF-vdW and 30% in r²SCAN+rVV10. Those on a lattice site were off by 0.70 eV (50%) and 0.75 eV (79%), against measurements that we had marked beforehand as weak. For the barriers against measured ones, most of which are of diffusion in the bulk and were set beside the inner hop's, in 15 cases (C, H, N and O), rev-vdW-DF2 was off by a mean 0.24 eV (18% of their mean size), and by 34% in the changes between them, which missed our mark. The first figure is 17% in RPBE, 19% in BEEF-vdW and 19% in r²SCAN+rVV10."], "members": [{"member": "1.2 on each nm²", "note": "The deep state isn't the lowest that was found. A structure with one of the film's atoms moved by over 1.5 Å lies 0.92 eV lower, in rev-vdW-DF2 on the structures' mesh, and such structures weren't sought for themselves.", "rev-vdW-DF2": 4.99, "RPBE": 5.22, "BEEF-vdW": 5.17, "r²SCAN+rVV10": 5.4}, {"member": "4.8 on each nm²", "note": "The shallow state has one of the film's atoms 1.2 Å off its site, so its energy includes that rearrangement. The deep state isn't the lowest that was found. A structure with one of the film's atoms moved by over 1.5 Å lies 0.68 eV lower, in rev-vdW-DF2 on the structures' mesh, and such structures weren't sought for themselves.", "rev-vdW-DF2": 4.93, "RPBE": 5.29, "BEEF-vdW": 5.13, "r²SCAN+rVV10": 5.29}], "agreement": {"margin": 0.05, "all methods": {"on_each_member's_sign": {"agree": 2, "disagree": 0}, "on_each_pair's_order": {"agree": 0, "disagree": 1}}, "RPBE against rev-vdW-DF2": {"on_each_member's_sign": {"agree": 2, "disagree": 0}, "on_each_pair's_order": {"agree": 0, "disagree": 1}, "mean_difference": 0.295, "mean_absolute_difference_as_percent_of_the_mean_size": 5.9, "mean_absolute_difference_in_changes_between_members_as_percent_of_their_mean_size": 216.7}, "BEEF-vdW against rev-vdW-DF2": {"on_each_member's_sign": {"agree": 2, "disagree": 0}, "on_each_pair's_order": {"agree": 0, "disagree": 0, "too_close_to_tell": 1}, "mean_difference": 0.19, "mean_absolute_difference_as_percent_of_the_mean_size": 3.8, "mean_absolute_difference_in_changes_between_members_as_percent_of_their_mean_size": 33.3}, "r²SCAN+rVV10 against rev-vdW-DF2": {"on_each_member's_sign": {"agree": 2, "disagree": 0}, "on_each_pair's_order": {"agree": 1, "disagree": 0}, "mean_difference": 0.385, "mean_absolute_difference_as_percent_of_the_mean_size": 7.8, "mean_absolute_difference_in_changes_between_members_as_percent_of_their_mean_size": 83.3}}}, {"quantity": "the barrier from the shallow state to the deep state, in eV", "methods_and_checks": ["Plane-wave PAW DFT in VASP 6.6.1, with its usual datasets at 450 eV. rev-vdW-DF2 made the structures, from the proposals of the learned potential PET-MAD. RPBE, BEEF-vdW and r²SCAN+rVV10 are single points on those, with all lengths scaled to each one's own lattice. The face is an ideal one, in a small cell with no other defect, and energies are electronic unless they say otherwise. The shallow zone is the first 2 to 3 Å under the face, and the deep one the next as many. The values are for one atom going under, while any others stay on the face. Our check against measurements, mostly quoted ones, had only lone atoms in pure metals, with no halogen and only two on a lattice site. It added the interstitials' zero-point energies. For the deepest H's energy against the enthalpy of solution in the bulk, in 14 cases (H), rev-vdW-DF2 was off by a mean 0.11 eV (24% of their mean size), and by 21% in the changes between them, which met our mark. The first figure is 42% in RPBE, 52% in BEEF-vdW and 23% in r²SCAN+rVV10. For the face's state against the deepest, beside the enthalpy of segregation, in 15 cases (C, S, Si and H), rev-vdW-DF2 was off by a mean 0.29 eV (23% of their mean size), and by 56% in the changes between them, which missed our mark. The first figure is 25% in RPBE, 25% in BEEF-vdW and 30% in r²SCAN+rVV10. Those on a lattice site were off by 0.70 eV (50%) and 0.75 eV (79%), against measurements that we had marked beforehand as weak. For the barriers against measured ones, most of which are of diffusion in the bulk and were set beside the inner hop's, in 15 cases (C, H, N and O), rev-vdW-DF2 was off by a mean 0.24 eV (18% of their mean size), and by 34% in the changes between them, which missed our mark. The first figure is 17% in RPBE, 19% in BEEF-vdW and 19% in r²SCAN+rVV10."], "members": [{"member": "1.2 on each nm²", "note": "The deep state isn't the lowest that was found. A structure with one of the film's atoms moved by over 1.5 Å lies 0.92 eV lower, in rev-vdW-DF2 on the structures' mesh, and such structures weren't sought for themselves.", "rev-vdW-DF2": 2.75, "RPBE": 2.79, "BEEF-vdW": 2.87, "r²SCAN+rVV10": 2.99}, {"member": "4.8 on each nm²", "note": "The shallow state has one of the film's atoms 1.2 Å off its site, so its energy includes that rearrangement. The deep state isn't the lowest that was found. A structure with one of the film's atoms moved by over 1.5 Å lies 0.68 eV lower, in rev-vdW-DF2 on the structures' mesh, and such structures weren't sought for themselves.", "rev-vdW-DF2": 2.93, "RPBE": 2.89, "BEEF-vdW": 3.01, "r²SCAN+rVV10": 3.11}], "agreement": {"margin": 0.05, "all methods": {"on_each_member's_sign": {"agree": 2, "disagree": 0}, "on_each_pair's_order": {"agree": 1, "disagree": 0}}, "RPBE against rev-vdW-DF2": {"on_each_member's_sign": {"agree": 2, "disagree": 0}, "on_each_pair's_order": {"agree": 1, "disagree": 0}, "mean_difference": 0.0, "mean_absolute_difference_as_percent_of_the_mean_size": 1.4, "mean_absolute_difference_in_changes_between_members_as_percent_of_their_mean_size": 44.4}, "BEEF-vdW against rev-vdW-DF2": {"on_each_member's_sign": {"agree": 2, "disagree": 0}, "on_each_pair's_order": {"agree": 1, "disagree": 0}, "mean_difference": 0.1, "mean_absolute_difference_as_percent_of_the_mean_size": 3.5, "mean_absolute_difference_in_changes_between_members_as_percent_of_their_mean_size": 22.2}, "r²SCAN+rVV10 against rev-vdW-DF2": {"on_each_member's_sign": {"agree": 2, "disagree": 0}, "on_each_pair's_order": {"agree": 1, "disagree": 0}, "mean_difference": 0.21, "mean_absolute_difference_as_percent_of_the_mean_size": 7.4, "mean_absolute_difference_in_changes_between_members_as_percent_of_their_mean_size": 33.3}}}]}